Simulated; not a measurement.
{"formula": "Gd", "space_group": "P6_3/mmc", "property": "the elastic constants, and the bulk, shear and Young's moduli", "method": {"name": "small strains, starting from the crystal as relaxed in BLYP", "program": "our DFT code", "run_in": "BLYP", "as_run": ["Our DFT code strained the relaxed crystal, in BLYP."], "in_general": "The cell is strained slightly along each independent direction, its atoms are relaxed, and the elastic constants are read from the stresses, in the ground state's own method and magnetic order. The moduli are Hill's means for a dense polycrystal at 0 K. They say how a perfect crystal gives at first, and nothing of when it yields or breaks. Our DFT code, VASP or ABINIT gives the forces and stresses, and our own scripts fit the constants to them. Outside our DFT code they also relax the atoms, and they correct VASP's stress for its cutoff."}, "notes": ["Our DFT code strained the relaxed crystal, in BLYP."], "structure": {"cell": {"a": 3.676, "c": 5.844}, "sites": [["Gd", "2c", "1/3", "2/3", 0.25]], "relaxed_in": "BLYP", "starting_structure": "a measured one from the Crystallography Open Database"}, "values": {"bulk_modulus_in_GPa": 33, "shear_modulus_in_GPa": 20, "Young's_modulus_in_GPa": 50}, "notes_on_the_results": {"notes": ["Elastic constants in GPa (atoms relaxed under strains of about 2%, x along a and y in the plane of a and b): C₁₁ = 61.7, C₁₂ = 21.5, C₁₃ = 15.4, C₃₃ = 65.8, C₄₄ = 18.1.", "A polycrystal, by Hill's mean: bulk modulus 32.7 GPa, shear modulus 20.2 GPa, Young's modulus 50.3 GPa, Poisson's ratio 0.24."]}, "run_times": {"this_calculation": ["Our DFT code, BLYP relaxation in a fixed cell for the elastic constants, 5 runs (2 atoms, 6,776 k-points, spin-polarised): from 26 s (1 step) to 4.1 min (3 steps) on 16 vCPUs (Intel Xeon), summing to 9.0 min."]}}